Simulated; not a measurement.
{"formula": "Pd4Au5Zn", "space_group": "P4/mmm", "property": "optical response and colour of a metal", "method": {"name": "r²SCAN", "program": "dft", "known_error": "In our tests on 21 metals, its reflectance near 633 nm missed the measured one by 4 percentage points in the median, but by 19 to 28 in copper, TiN and AuAl₂, and in an earlier test by 38 in VN."}, "notes": ["The spectrum is that of independent particles, without local fields or spin–orbit coupling. The free electrons' damping isn't calculated, but taken as 0.1 eV. The transitions between bands are smeared by 0.1 eV, and their lifetimes, which would smooth peaks and dips, are left out.", "A reflectance is a flat surface's at normal incidence, and the colour is that of its mirror reflection in daylight. They and ε are means over polarisations. The film is free-standing and has that mean ε, and the sunlight is AM1.5G. The sphere is far smaller than the wavelength, and a value for a range is a mean over photon energy.", "r²SCAN puts the filled d bands of Au too high, so any transitions from them begin too low, in a true metal by some tenths of an eV.", "The lowest plasmon is taken as the first energy at which ε₁ rises through zero with an ε₂ under 2, or under 5 if that zero is sharp."], "values": {"unscreened_plasma_energy_of_free_electrons_eV": 6.02, "least_unscreened_plasma_energy_over_polarisations_eV": 5.71, "polarisation_of_plasmon_and_onset": "none, as they are those of the mean ε", "lowest_plasmon_eV": null, "interband_onset_eV": null, "reflectance_percent": {"450 nm": 55, "550 nm": 59, "633 nm": 65, "650 nm": 66}, "permittivity_at_633_nm": {"ε1": -9.9, "ε2": 15}, "interband_ε2": {"0.5 eV": 46, "0.75 eV": 41, "1 eV": 38, "1.25 eV": 27, "1.5 eV": 21, "2 eV": 14, "3 eV": 10, "5 eV": 5.2}, "plasmonic_quality_−ε1/ε2_at_633_nm": 0.64, "colour_CIELAB": {"L*": 82, "a*": 2, "b*": 5, "C*": 5}, "sunlight_absorbed_by_an_opaque_piece_percent": 32, "daylight_through_a_10_nm_film_percent": 29, "width_of_hyperbolic_range_eV": 0.0, "absorption_of_a_small_sphere_in_water_um2_per_um3": {"400 to 700 nm": 20, "700 to 1350 nm": 4.3}, "mean_interband_ε2_from_800_to_2500_nm": 34}, "structure": {"cell": {"a": 2.958, "c": 18.328}, "sites": [["Pd", "2g", 0, 0, 0.1017], ["Pd", "2g", 0, 0, 0.305], ["Au", "1c", 0.5, 0.5, 0], ["Au", "2h", 0.5, 0.5, 0.2031], ["Au", "2h", 0.5, 0.5, 0.4073], ["Zn", "1b", 0, 0, 0.5]], "relaxed_in": "r²SCAN", "starting_structure": "a calculated one from the Alexandria database"}, "ground_state": {"method": "r²SCAN", "program": "dft", "energy_above_hull_meV_per_atom": 80, "magnetic_order": "none"}, "notes_on_the_results": {"notes": ["The free electrons' plasma energy is 6.02 eV (6.2 across c and 5.7 along c). The mean ε₁ first rises through zero at 6.66 eV, but with an ε₂ of 4.1 that is too damped to count as a plasmon. With such a loss a zero counts only if its width is under a fifth of its energy, and this one's width is more than that energy. The mean ε has no plasmon up to 24 eV.", "The mean ε₂ of the transitions between bands is already over 1 at 0.3 eV, the lowest energy that is looked at, so no onset is given.", "At 633 nm, depending on the polarisation, it reflects 64% across c and 67% along c, a contrast of 3 points.", "The absorption of a small sphere of it in water has no strong, clear peak between 0.5 and 5 eV, but rises to 79 μm² per μm³ by 5 eV. The sphere's plasmon needs ε₁ near −3.5 and a small ε₂.", "From 5.50 eV to 6.76 eV, ε₁ is negative for one polarisation and positive for another, and that is the widest of several such stretches. But to count as hyperbolic it has to be larger in size than ε₂ in both, and no such range is 0.05 eV wide. Within that stretch it comes nearest at 5.92 eV, where ε is −0.28 + 4.9i across c and 0.20 + 4.4i along c."]}, "run_times": {"this_property": ["r²SCAN single point with independent-particle optics (10 atoms, 484 k-points, 242-point k-mesh for the optics, 162 bands, k·p interpolation between the k-points): 3.2 min on 4 vCPUs (Intel Xeon)."]}}